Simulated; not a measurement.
{"formula": "La2Ni2Ga3Sn", "space_group": "Cmmm", "property": "optical response and colour of a metal", "method": {"name": "r²SCAN", "program": "dft", "known_error": "In our tests on 21 metals, its reflectance near 633 nm missed the measured one by 4 percentage points in the median, but by 19 to 28 in copper, TiN and AuAl₂, and in an earlier test by 38 in VN."}, "notes": ["The spectrum is that of independent particles, without local fields or spin–orbit coupling. The free electrons' damping isn't calculated, but taken as 0.1 eV. The transitions between bands are smeared by 0.1 eV, and their lifetimes, which would smooth peaks and dips, are left out.", "A reflectance is a flat surface's at normal incidence, and the colour is that of its mirror reflection in daylight. They and ε are means over polarisations. The film is free-standing and has that mean ε, and the sunlight is AM1.5G. The sphere is far smaller than the wavelength, and a value for a range is a mean over photon energy.", "r²SCAN misplaces the f levels of La, so the transitions from or to them are unreliable.", "The lowest plasmon is taken as the first energy at which ε₁ rises through zero with an ε₂ under 2, or under 5 if that zero is sharp. The strongest peak of energy loss can lie far higher. Over 8 eV ε₁ often grazes zero, so the plasmon can be many eV wide, and another zero could have counted. Its energy hasn't been tested against measurement."], "structure": {"cell": {"a": 4.356, "b": 17.786, "c": 4.27}, "sites": [["La", "4i", 0, 0.3557, 0], ["Ni", "4j", 0, 0.0746, 0.5], ["Ga", "2a", 0, 0, 0], ["Ga", "4j", 0, 0.2099, 0.5], ["Sn", "2c", 0.5, 0, 0.5]], "relaxed_in": "r²SCAN", "starting_structure": "a calculated one, made by putting other elements into a structure from the Materials Project or the Crystallography Open Database and relaxing it with the learned potential PET-OMat"}, "values": {"unscreened_plasma_energy_of_free_electrons_eV": 4.09, "least_unscreened_plasma_energy_over_polarisations_eV": 1.69, "polarisation_of_plasmon_and_onset": "along c", "lowest_plasmon_eV": 12.95, "interband_onset_eV": null, "reflectance_percent": {"450 nm": 43, "550 nm": 47, "633 nm": 48, "650 nm": 50}, "permittivity_at_633_nm": {"ε1": -0.95, "ε2": 14}, "interband_ε2": {"0.5 eV": 34, "0.75 eV": 36, "1 eV": 25, "1.25 eV": 22, "1.5 eV": 21, "2 eV": 13, "3 eV": 10, "5 eV": 8.6}, "plasmonic_quality_−ε1/ε2_at_633_nm": 0.07, "colour_CIELAB": {"L*": 74, "a*": 0, "b*": 4, "C*": 4}, "sunlight_absorbed_by_an_opaque_piece_percent": 45, "daylight_through_a_10_nm_film_percent": 33, "width_of_hyperbolic_range_eV": 0.0, "absorption_of_a_small_sphere_in_water_um2_per_um3": {"400 to 700 nm": 19, "700 to 1350 nm": 6.7}, "mean_interband_ε2_from_800_to_2500_nm": 27}, "ground_state": {"method": "r²SCAN", "program": "dft", "energy_above_hull_meV_per_atom": 37, "magnetic_order": "none"}, "notes_on_the_results": {"notes": ["The free electrons' plasma energy is 4.09 eV (4.9 along a, 1.7 along b and 4.9 along c). The plasmon is given for light polarised along c, where the crystal conducts best. That polarisation's ε₁ first rises through zero at 1.96 eV, but with an ε₂ of 12 that is too damped to count as a plasmon. The lowest zero that is sharp, or has little loss, is the plasmon at 12.95 eV.", "For light polarised along c, the ε₂ of the transitions between bands is already over 1 at 0.3 eV, the lowest energy that is looked at, so no onset is given. A clear window, in which it stays under 1 just above the plasmon, is looked for only where the plasmon lies under 5 eV.", "At 633 nm, by axis, ε is 0.25 + 13i along a, −3.1 + 16i along b and 0.05 + 12i along c. Depending on the polarisation, it reflects 46% along a, 54% along b and 45% along c, a contrast of 9 points.", "The absorption of a small sphere of it in water has no strong, clear peak between 0.5 and 5 eV, but rises to 59 μm² per μm³ by 5 eV. The sphere's plasmon needs ε₁ near −3.5 and a small ε₂.", "From 0.3 eV, the lowest energy that is looked at, to 1.57 eV, ε₁ is negative for one polarisation and positive for another, and that is the widest of several such stretches. But to count as hyperbolic it has to be larger in size than ε₂ in both, and no such range is 0.05 eV wide. Within that stretch it comes nearest at 0.31 eV, where ε is −220 + 126i along a, 41 + 57i along b and −207 + 112i along c."]}, "run_times": {"this_property": ["r²SCAN single point with independent-particle optics (8 atoms, 384 k-points, 192-point k-mesh for the optics, 140 bands, k·p interpolation between the k-points): 1.8 min on 4 vCPUs (AMD EPYC)."]}}